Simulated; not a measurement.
{"formula": "ZrSnTe", "space_group": "I4/mmm", "property": "orbital make-up of the electronic states", "method": {"name": "r²SCAN, with Löwdin's projections of the states", "program": "our DFT code", "known_error": "In our tests on 61 crystals, our DFT code and VASP agreed within 0.05 eV on a centre and 1 point on a share nine times in ten, but another choice of orbitals often changes a share by 10 to 60% of itself, and typically moves a centre by 0.1 eV, or by 0.3 for an early metal's d and 0.7 for a metal's p."}, "notes": ["Our DFT code projects the states on free atoms' orbitals, made orthogonal by Löwdin's method, and our own script averages over energy, so counts and shares are approximate.", "A shell's centre is the mean energy of the middle 80% of its filled states, over all its element's atoms, and its marks are the means around their 10% and 90% points. Its count includes its share of the bonds, so a formally empty shell has one too.", "Energies are from the Fermi level, and states are counted down to −17 eV. A shell may have gaps between its marks, so its centre is a mean and needn't be a level. Weight in a distant band can pull a mark far out, and the centre too.", "Densities of states are of both spins, and are converged to about 5%, except beside narrow peaks and in dips. Those at the Fermi level are averaged over about 0.1 eV, so beside a steep edge they take in its tail.", "The rest of the states lies in shells that aren't named, such as most elements' outer s, or in no orbital, as between the atoms. Most metals' empty p shells aren't projected on, so their neighbours' counts and shares take in part of that weight.", "These states are calculated without spin–orbit coupling, which would split Sn 5p and Te 5p."], "caution": "The crystal's structure or ground state is in some doubt; see the notes after the results.", "structure": {"cell": {"a": 4.105, "c": 17.534}, "sites": [["Zr", "4e", 0, 0, 0.1328], ["Sn", "4c", 0, 0.5, 0], ["Te", "4e", 0, 0, 0.3088]], "relaxed_in": "r²SCAN", "starting_structure": "a calculated one from the Alexandria database"}, "values": {"filled_shells": {"Zr 4d": {"electrons_per_atom": 3.0, "centre_eV": -3.09, "lower_mark_eV": -7.4, "upper_mark_eV": -1.1}, "Sn 5s": {"electrons_per_atom": 1.3, "centre_eV": -8.26, "lower_mark_eV": -11.0, "upper_mark_eV": -3.8}, "Sn 5p": {"electrons_per_atom": 2.8, "centre_eV": -3.77, "lower_mark_eV": null, "upper_mark_eV": -1.3}, "Te 5s": {"electrons_per_atom": 1.7, "centre_eV": -12.37, "lower_mark_eV": -13.3, "upper_mark_eV": -10.0}, "Te 5p": {"electrons_per_atom": 4.4, "centre_eV": -4.07, "lower_mark_eV": -5.9, "upper_mark_eV": -2.0}}, "states_at_the_fermi_level_per_eV_per_atom": 0.48, "mean_states_per_eV_per_atom_in_ranges_from_the_fermi_level": {"−1.5 to 0 eV": 0.23, "−0.3 to 0 eV": 0.26, "0 to 0.3 eV": 0.61, "0 to 1.5 eV": 1.04}, "shares_at_the_fermi_level_percent": {"Zr 4d": 76, "Sn 5p": 11, "Te 5p": 4, "Sn 5s": 2, "Te 5s": 1, "the rest": 6}, "states_at_the_fermi_level_per_eV_per_atom_of_its_element": {"Zr 4d": 1.09, "Sn 5s": 0.032, "Sn 5p": 0.17, "Te 5s": 0.013, "Te 5p": 0.059}}, "ground_state": {"method": "r²SCAN", "program": "our DFT code", "energy_above_hull_meV_per_atom": 93, "magnetic_order": "none"}, "notes_on_the_results": {"notes": ["Part of Sn 5p lies far down, among the s bands, which pull its lower mark down to −8.7 eV, so that isn't given as a value.", "Within 1.5 eV of the Fermi level the density of states, per eV and atom and averaged over about 0.1 eV, is highest (1.52) at +1.30 eV. Within 1.5 eV of the Fermi level it is lowest (0.13) at −0.75 eV.", "The remaining notes are on the crystal's structure and ground state.", "The crystal lies 93 meV per atom above another structure of this formula, one from the Materials Project in space group P4/nmm."]}, "run_times": {"this_property": ["Our DFT code, r²SCAN single point with density of states (6 atoms, 9×9×9 k-mesh, 17×17×17 k-mesh for the density of states): 12 s on 16 vCPUs (AMD EPYC)."]}}